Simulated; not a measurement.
{"formula": "Cs3BrCl2", "space_group": "P-3m1", "property": "refractive index and optical absorption", "method": {"name": "r²SCAN+rVV10 by independent particles, moved to HSE06's gap, without excitons, local fields, phonons or spin–orbit coupling", "program": "dft", "known_error": "In our tests on 54 crystals with direct gaps over 1.2 eV, it missed the refractive index measured below the gap by 3% on average, while Abbe numbers were about a quarter too high, and absorption near the edge was often only half the measured."}, "notes": ["The onsets rest on HSE06's gap, which is too narrow in such halides, and leave out excitons, which lower a real edge and so take back part of that error. In our tests on five, that gap lay from 1.5 eV under the measured edge of absorption to 0.3 above it.", "The remaining notes are on the crystal's structure and ground state.", "The gap of a halide in r²SCAN+rVV10 is typically 25 to 35% too narrow, by our tests."], "caution": "Some of these results are doubtful; see the notes after them.", "structure": {"cell": {"a": 4.965, "c": 12.155}, "sites": [["Cs", "1a", 0, 0, 0], ["Cs", "2d", "1/3", "2/3", 0.3221], ["Br", "1b", 0, 0, 0.5], ["Cl", "2d", "1/3", "2/3", 0.839]], "relaxed_in": "r²SCAN+rVV10", "starting_structure": "a calculated one from the Open Quantum Materials Database"}, "values": {"refractive_index_at_long_wavelengths": 1.6, "electronic_permittivity": 2.55, "refractive_index_at_589_nm": 1.62, "refractive_index_at_589_nm_by_polarisation": {"across c": 1.61, "along c": 1.62}, "birefringence_at_long_wavelengths": 0.001, "birefringence_at_589_nm": 0.001, "abbe_number": 44, "onset_of_direct_absorption_at_1_per_μm_eV": 5.84, "onset_above_band_gap_eV": 0.05, "onset_of_direct_absorption_at_10_per_μm_eV": 6.37, "direct_absorption_at_589_nm_per_μm": 0, "efficiency_of_an_ideal_solar_cell_0.5_μm_thick_by_direct_absorption_percent": 0.0}, "ground_state": {"method": "r²SCAN+rVV10", "program": "dft", "energy_above_hull_meV_per_atom": 41, "magnetic_order": "none"}, "notes_on_the_results": {"notes": ["Every transition is moved up by 0.73 eV, which makes the least direct gap 5.80 eV, as in HSE06. That is also its band gap.", "The transition across r²SCAN+rVV10's least direct gap, at Γ, is allowed: its Kane energy 2|p|²/m is 2.54 eV, as a mean over polarisations (3.8 across c and 0.00 along c). That is summed over the 2 transitions within about 0.03 eV of the lowest. Another strong transition lies only 0.14 eV higher, and isn't counted.", "Some polarisation reaches 1 per μm at 5.82 eV, and at 5.95 eV all of them do, a spread of 0.13 eV. By axis, it is first reached at 5.82 eV across c and 5.95 eV along c.", "Up to 13 eV, the mean ε₂, smoothed by 0.1 eV, has peaks of 2.5 at 8.1 eV, 3.2 at 9.5 eV and 2.8 at 10.6 eV.", "Spin–orbit coupling, which is left out, narrows the least direct gap by 0.17 eV, and may move the onsets by as much."]}, "run_times": {"this_property": ["HSE06 single point with band energies (6 atoms, 36 k-points, bands at 3 k-points): 11 s on 16 vCPUs (AMD EPYC).", "r²SCAN+rVV10 single point with independent-particle optics (6 atoms, 72 k-points, 68 bands, k·p interpolation between the k-points): 28 s on 4 vCPUs (AMD EPYC).", "r²SCAN+rVV10 single point with independent-particle optics (6 atoms, 72 k-points, 1 k-point for the optics, 23 empty bands): 18 s on 4 vCPUs (AMD EPYC).", "Together these used 6.0 vCPU-minutes."]}}